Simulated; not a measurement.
{"step": "Mo(CH2CHCH2)* → Mo(CH2CCH2)* + H*", "face": "Mo(321)", "about": "Part of a network of reactions for the thermal atomic layer deposition of Mo on itself. The slab was cut from the crystal at rev-vdW-DF2's lattice (a = 3.149 Å), and is 8.2 Å thick, with its lowest 45% of atoms held. It has narrow (110) terraces, between close-packed steps. In rev-vdW-DF2's tests of this slab with Cl, CO and an adatom, a finer k-mesh than the energies' moved an energy of adsorption by up to 0.02 eV (0.9%), a wider cell (where the site was the same) by 0.010 eV (0.5%), and more held layers by 0.007 eV (0.4%), where the percentages are of those energies' mean size.", "method": "Plane-wave PAW DFT in our DFT code. rev-vdW-DF2 made the structures and vibrations, from starts that learned potentials proposed, and r²SCAN+rVV10, optB88-vdW and RPBE are single points on those structures. optB88-vdW is close kin to rev-vdW-DF2, so their agreement shows little, and RPBE has no dispersion, so it binds large fragments too weakly. A star marks what is adsorbed. Each fragment is alone in its cell on a clean face, where a film that grows is crowded and rough. Energies are electronic, with no zero-point energy unless they say so. The slab is Mo66, with its lowest 30 atoms held, in a cell of 1.11 nm² by 25 Å, with a dipole correction. Its k-mesh is 2×2 shifted for structures and 3×3 for energies, which are extrapolated from a Gaussian smearing of 0.2 eV. Each energy had a search for lower electronic states. rev-vdW-DF2's also tested for a magnet, and the other methods have spin only where it found one. Wavenumbers are with the slab held still, so by the reduced mass the stretch of a bond to one of its atoms is too low, by up to about half where that atom is much the lighter. Reactants and products are each at their lowest found, and apart, from runs that aren't among those timed here. Atoms count as bonded within 1.22 times the sum of their covalent radii plus 0.1 Å, and hollows of different stacking aren't told apart.", "search": "The learned potential PET-MAD began 18 scans and 40 guesses with the bonds half made, and refined the lowest, which it also tried at 24 other places. Another learned potential climbed from 32 copies of the lowest tops. DFT tried 4 of the lowest paths, and a lower one may exist. Moves between sites and conformers are taken to be faster than the step. One calculator jumped between all these structures, which is the likely cause of any warning on its trajectory's energy.", "known_errors": ["Against 15 barriers of small molecules on Ru, Rh, Ir and NiAl, derived from measurements (three are those of functionals that match molecular beams, one of them RPBE), the mean absolute error was 0.41 eV (46% of the mean size) in rev-vdW-DF2, 0.50 (55%) in r²SCAN+rVV10, 0.35 (39%) in optB88-vdW and 0.16 (18%) in RPBE. On average rev-vdW-DF2 put the 7 from the gas 0.56 eV (77%) too low, the 5 splittings on the surface 0.29 eV (31%) too low and the 3 recombinations 0.28 eV (22%) too high. In rev-vdW-DF2, 29 differences between them of over 0.2 eV (0.87 on average) were 58% off, and 86% had the right sign. So rev-vdW-DF2 missed our pass mark (0.2 eV and 25%, with differences under 50% off and 85% right in sign). RPBE met it. Trends between faces are barely tested. No measured case had a halogen, a precursor or a large ligand, or was on Mo or a silicide.", "In all 26 whole reactions that were checked against tabulated enthalpies (of metal halides, carbonyls and RuO₄), all four methods put the way from the gaseous precursor to the film too far uphill, by a mean 1.6 to 1.9 eV a molecule (47% to 57% of the mean size). Their spread doesn't show this error, and how it's shared among the steps is unknown.", "A random 162 steps were searched again on PET-MAD alone, about three times as hard and from another seed. In rev-vdW-DF2 its top was over 0.1 eV lower (about 14% of a typical barrier) in 24, and that much higher in 11. Only 10 of the lower ones were converged saddles that lead to the products, and those were at most 0.5 eV lower.", "As a test of the program alone, VASP made r²SCAN+rVV10 single points on the same structures for 1099 steps of smaller fragments without spin. Its barriers differed from our DFT code's by a mean 0.004 eV (0.6% of their mean size), and by at most 0.03."], "outcome": "The top is a saddle that was converged on DFT's forces, with a negative curvature along its mode. DFT relaxations from its two sides gave the structures before and after it. Those could stop at 0.05 eV/Å, so either may be a shelf and no true minimum.", "top_above_the_reactants_eV": {"rev-vdW-DF2": 0.75, "r²SCAN+rVV10": 0.82, "optB88-vdW": 0.87, "RPBE": 1.01, "range": "0.26 eV, 30% of their mean size (0.12 eV without RPBE)"}, "reaction_energy_eV": {"rev-vdW-DF2": -0.15, "r²SCAN+rVV10": -0.19, "optB88-vdW": -0.12, "RPBE": 0.0, "range": "0.19 eV, 165% of their mean size (0.07 eV without RPBE)", "signs": "too near zero to tell"}, "rates": {"about": "By transition-state theory, at kT/h over the highest in free energy of the top and the two sides, with no tunnelling, diffusion or count of equivalent paths. Where two fragments meet, a constant is per site, and is to be multiplied by both coverages. The adsorbate's atoms vibrate harmonically on a rigid slab, with imaginary modes and those under 50 cm⁻¹ raised to that, which understates the entropy of what is loosely bound.", "°C": [200, 300, 400], "forward": {"rev-vdW-DF2_zero_point_change_to_the_top_eV": -0.18, "rev-vdW-DF2_prefactor_over_the_top_at_300_°C_per_s": "4.5e+12", "log10_rate_constant_per_s": {"rev-vdW-DF2": [6.6, 7.7, 8.5], "r²SCAN+rVV10": [5.8, 7.1, 8.0], "optB88-vdW": [5.3, 6.6, 7.6], "RPBE": [3.7, 5.4, 6.5], "range": [2.9, 2.3, 2.0], "range_without_RPBE": [1.3, 1.1, 0.9]}}, "backward": {"rev-vdW-DF2_zero_point_change_to_the_top_eV": -0.01, "rev-vdW-DF2_prefactor_over_the_top_at_300_°C_per_s": "4.5e+12", "log10_rate_constant_per_s": {"rev-vdW-DF2": [3.2, 4.9, 6.0], "r²SCAN+rVV10": [2.1, 3.9, 5.3], "optB88-vdW": [2.3, 4.1, 5.4], "RPBE": [1.9, 3.8, 5.2], "range": [1.3, 1.1, 0.8], "range_without_RPBE": [1.1, 1.0, 0.7]}}}, "in_rev-vdW-DF2": {"apart": {"Mo(CH2CHCH2)*": "Mo to 6 Mo; C to 2 Mo (×2); C to 1 Mo", "Mo(CH2CCH2)*": "Mo to 6 Mo; C to 2 Mo; H to 1 Mo; C to 3 Mo; C to 1 Mo", "H*": "H to 2 Mo"}, "along_the_path": {"before": {"eV_against_the_top_on_the_structures_mesh": -0.3, "parting_C5–H6_Å": 1.1, "bonded": "Mo to 6 Mo; C to 1 Mo (×2); C to 2 Mo"}, "top": {"eV_against_the_top_on_the_structures_mesh": 0.0, "parting_C5–H6_Å": 1.53, "bonded": "Mo to 6 Mo; C to 1 Mo (×2); C to 3 Mo; H to 2 Mo"}, "after": {"eV_against_the_top_on_the_structures_mesh": -0.24, "parting_C5–H6_Å": 2.15, "bonded": "Mo to 6 Mo; C to 1 Mo (×2); C to 3 Mo; H to 3 Mo"}}, "at_the_top": {"bonds_to_the_slab_Å": {"Mo1–Mo(s)": [2.4, 2.58, 2.7, 2.89, 2.99, 3.06], "C2–Mo(s)": [2.15], "C5–Mo(s)": [2.23, 2.3, 2.34], "H6–Mo(s)": [1.87, 2.11], "C7–Mo(s)": [2.22]}, "own_bonds_Å": {"C2–H3": 1.1, "C2–H4": 1.1, "C2–C5": 1.5, "Mo1–C7": 2.35, "C5–C7": 1.48, "C7–H8": 1.1, "Mo1–H9": 2.06, "C7–H9": 1.16}, "bader_charge_e": -1.19, "bader_charges_e": {"Mo1": 0.13, "C2": -0.29, "H3": 0.02, "H4": 0.03, "C5": -0.49, "H6": -0.21, "C7": -0.38, "H8": 0.04, "H9": -0.04}, "work_function_eV": {"clean": 4.45, "with_it": 4.17}, "d_band_centre_of_the_bonded_atoms_when_clean_eV": -0.2, "largest_move_of_a_slab_atom_Å": 0.18, "wavenumbers_cm-1": "806i 110 133 174 197 232 274 367 392 429 513 569 592 777 851 879 952 1029 1065 1162 1295 1357 1424 2312 2923 2948 2994", "structure_Å": "Mo1 0.00 0.00 0.73; C2 -4.11 2.42 1.67; H3 -4.31 2.00 2.67; H4 -4.04 3.52 1.67; C5 -2.98 1.74 0.94; H6 -2.10 2.80 0.27; C7 -1.94 0.96 1.65; H8 -2.18 0.72 2.70; H9 -0.96 1.58 1.63; Mo(s) -0.80 0.29 -1.51; Mo(s) 1.24 -1.62 -1.46; Mo(s) 0.24 2.69 -0.69; Mo(s) 2.15 0.79 -0.70; Mo(s) -2.80 -0.40 0.12; Mo(s) -0.78 -2.36 0.03; Mo(s) -4.98 1.29 0.05; Mo(s) -2.80 2.17 -1.35; Mo(s) -1.79 4.63 -0.73"}}, "run_times": ["a search for a fragment's poses with the learned potential PET-MAD (75 atoms): 855 s on 16 vCPUs (Intel Xeon).", "a search for a step's saddles with the learned potential PET-MAD (75 atoms): 707 s on 16 vCPUs (Intel Xeon).", "rev-vdW-DF2 search for a saddle and its ends in our DFT code, with the learned potential PET-MAD choosing the steps, 2 runs (75 atoms): 620 to 676 s each on 16 vCPUs (AMD EPYC, Intel Xeon).", "rev-vdW-DF2 relaxation of a slab in our DFT code (66 atoms): 29 s on 16 vCPUs (AMD EPYC).", "rev-vdW-DF2 single point on a slab in our DFT code, with a search for lower electronic states, 3 runs (66 to 75 atoms): 16 to 472 s each on 16 vCPUs (AMD EPYC, Intel Xeon).", "r²SCAN+rVV10 single point on a slab in our DFT code, with a search for lower electronic states, 2 runs (66 to 75 atoms): 117 to 203 s each on 16 vCPUs (AMD EPYC).", "optB88-vdW single point on a slab in our DFT code, with a search for lower electronic states, 2 runs (66 to 75 atoms): 36 to 49 s each on 16 vCPUs (AMD EPYC).", "RPBE single point on a slab in our DFT code, with a search for lower electronic states, 2 runs (66 to 75 atoms): 34 to 67 s each on 16 vCPUs (AMD EPYC).", "searches for saddles and their ends with a learned potential, and not DFT (75 atoms): 13 s on one shared H100.", "rev-vdW-DF2 force constants of an adsorbate by finite differences in our DFT code, 2 runs (75 atoms): 504 to 679 s each on 16 vCPUs (AMD EPYC, Intel Xeon)."]}